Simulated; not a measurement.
{"formula": "Na3TeF", "space_group": "Pm-3m", "property": "band gap", "method": {"name": "HSE06, without phonons or spin–orbit coupling, but for the values that name the coupling", "program": "dft", "known_error": "In our tests on 150 semiconductors to which it gave 1 to 4 eV, HSE06 missed the measured gap by 0.3 eV on average, and was up to about 1 eV too narrow in ionic ones."}, "notes": ["The change that spin–orbit coupling makes to the gap is from HSE06 made self-consistent with it."], "structure": {"cell": {"a": 4.668}, "sites": [["Na", "3c", 0, 0.5, 0.5], ["Te", "1a", 0, 0, 0], ["F", "1b", 0.5, 0.5, 0.5]], "relaxed_in": "r²SCAN", "starting_structure": "a calculated one from the Alexandria database"}, "values": {"band_gap_eV": 3.19, "gap_type": "indirect", "valence_top_at": "M", "conduction_bottom_at": "Γ", "least_direct_gap_eV": 3.49, "least_direct_gap_at": "Γ", "band_gap_with_spin_orbit_eV": 3.15, "least_direct_gap_with_spin_orbit_eV": 3.25}, "ground_state": {"method": "r²SCAN", "program": "dft", "energy_above_hull_meV_per_atom": 0, "band_gap_eV": 3.02, "band_gap_with_spin_orbit_eV": 2.99, "magnetic_order": "none"}, "run_times": {"this_property": ["HSE06 single point with band energies (5 atoms, 54 k-points, bands at 2 k-points): 9 s on 16 vCPUs (Intel Xeon Platinum 8259CL).", "HSE06 single point (5 atoms, 32 k-points): 7 s on 16 vCPUs (Intel Xeon).", "HSE06+SOC single point (5 atoms, 32 k-points): 10 s on 16 vCPUs (Intel Xeon).", "Together these used 6.9 vCPU-minutes."]}}